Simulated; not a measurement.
{"formula": "Na2Mg(CO3)2", "space_group": "R-3", "property": "relaxed structure and ground state", "method": {"name": "vdW-DF2", "program": "VASP 6.6.1", "in_general": "The crystal is relaxed with density functional theory in VASP, a plane-wave PAW code, using vdW-DF2, a nonlocal van der Waals functional, with spin. DFT starts from a learned potential's guess (PET-MAD or PET-OMat) where that lies near the starting structure, and from the starting structure too where the guess goes far. A few collinear magnetic orders are tried wherever a moment survives, and the relaxation keeps the starting symmetry unless such an order lowers it. All this is at 0 K, for perfectly ordered crystals, without zero-point energy, spin–orbit coupling or a Hubbard U. VASP gives the energies, forces and stresses, and our own optimiser moves the atoms and the cell, with the stress corrected for the finite cutoff."}, "structure": {"cell": {"a": 4.994, "c": 16.641}, "sites": [["Na", "6c", 0, 0, 0.1973], ["Mg", "3a", 0, 0, 0], ["C", "6c", 0, 0, 0.4093], ["O", "18f", 0.0443, 0.4473, 0.256]], "relaxed_in": "vdW-DF2", "starting_structure": "a measured one from the Crystallography Open Database", "before_relaxation": {"space_group": "R-3", "cell": {"a": 4.942, "c": 16.406}, "sites": [["Na", "6c", 0, 0, 0.196], ["Mg", "3a", 0, 0, 0], ["C", "6c", 0, 0, 0.41], ["O", "18f", 0.0403, 0.4657, 0.2567]]}}, "values": {"volume_Å3_per_atom": 10.89, "density_g_per_cm3": 2.64, "formation_energy_eV_per_atom": -2.067, "band_gap_eV": 4.43, "least_direct_gap_eV": 4.61, "magnetic_order": "none"}, "measured": ["Measured at an unlisted temperature: a = 4.942 Å and c = 16.406 Å (American Mineralogist 58, 211, 1973; COD 9000298). The relaxed volume is 3.6% larger. In the measured cell, the relaxed fractional coordinates put every atom within 0.11 Å of its measured place."], "notes_on_the_results": {"notes": ["Relaxed Na₂Mg(CO₃)₂: space group R-3, 11 atoms in the primitive cell, 10.89 Å³ per atom, 2.64 g/cm³", "Neighbours: Na has 6 O (3 at 2.34 and 3 at 2.61 Å) [3 more O at 3.04 Å]. Mg has 6 O at 2.11 Å [MgO₆ octahedron, angles 87 to 93°]. C has 3 O at 1.30 Å. O has 1 C at 1.30 Å, 1 Mg at 2.11 Å and 2 Na at 2.34 and 2.61 Å. The shortest Na–Na distance is 3.06 Å and Na–Mg 3.28 Å.", "Formation energy: −2.067 eV per atom, from bcc Na (space group Im-3m), hcp Mg (space group P6_3/mmc), graphite (space group P6_3/mmc) and O₂ molecules.", "Magnetism: no moments survive from a start with parallel spins.", "Band gap (vdW-DF2): 4.43 eV, indirect, from the zone-boundary point k = (0.5, 0, 0.5) to Γ. The least direct gap is 4.61 eV, at Γ. Here k is in the reciprocal axes of the conventional cell."]}, "run_times": {"this_calculation": ["VASP, vdW-DF2 single point, 2 runs (11 atoms): 19 s (50 k-points, spin-polarised, light settings) and 49 s (196 k-points) on 16 vCPUs (AMD EPYC).", "The learned potential PET-OMat, finite-difference Hessian to precondition DFT's relaxation (11 atoms): 7 s on 4 vCPUs (Intel Xeon).", "VASP, vdW-DF2 relaxation (11 atoms, 50 k-points, 4 steps): 69 s on 16 vCPUs (AMD EPYC).", "VASP, vdW-DF2 single point with band energies (11 atoms, 81 k-points, bands at 124 k-points): 88 s on 16 vCPUs (AMD EPYC).", "Together these used 60 vCPU-minutes."]}}